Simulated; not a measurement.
{"formula": "SnTe2", "space_group": "Ibam", "property": "spin–orbit splittings at the band edges", "method": {"name": "r²SCAN with spin–orbit coupling", "program": "dft", "known_error": "In our tests on 11 semiconductors with no atom heavier than tellurium, r²SCAN's split-off energies were typically 5% under the measured ones (in Carrier and Wei, arXiv:cond-mat/0403409), while its gaps are usually too narrow, and its spin splittings have had only one test against measurement (Sakano et al., arXiv:1205.3005)."}, "notes": ["The bands, and so the gap, were made self-consistent with spin–orbit coupling, with no atom moved.", "The remaining notes are on the crystal's structure and ground state.", "With spin–orbit coupling a gap in r²SCAN+rVV10 is usually too narrow, so it needn't be nearer the real one than the gap without."], "caution": "The crystal's structure or ground state is in some doubt; see the notes after the results.", "values": {"r²SCAN_gap_without_the_coupling_eV": 0.16, "r²SCAN_gap_with_the_coupling_eV": 0.0}, "structure": {"cell": {"a": 6.916, "b": 9.715, "c": 7.017}, "sites": [["Sn", "4a", 0, 0, 0.25], ["Te", "8j", 0.2634, 0.3559, 0]], "relaxed_in": "r²SCAN+rVV10", "starting_structure": "a calculated one from the Open Quantum Materials Database"}, "ground_state": {"method": "r²SCAN+rVV10", "program": "dft", "energy_above_hull_meV_per_atom": 101, "magnetic_order": "none"}, "notes_on_the_results": {"notes": ["With the coupling any gap is under 0.05 eV in this functional, so there are no band edges to tell of.", "HSE06 with the coupling keeps a gap, of 0.29 eV.", "The remaining notes are on the crystal's structure and ground state.", "The crystal's relaxation moved far from the starting structure.", "Another structure of this formula, one built by analogy with a form of SnS₂, in space group P6_3mc, lies 58 meV per atom below the crystal.", "In r²SCAN+rVV10, a gap as narrow as this crystal's is often half the real one, or less."]}, "run_times": {"this_property": ["r²SCAN single point, 2 runs (6 atoms): 11 s (48 k-points) and 15 s (192 k-points) on 4 vCPUs (Intel Xeon).", "r²SCAN single point with band energies, 2 runs (6 atoms, 5×5×5 k-mesh): 12 s (bands at 8 k-points) and 25 s (bands at 95 k-points) on 4 vCPUs (Intel Xeon).", "r²SCAN+SOC single point with band energies (6 atoms, 4×4×4 k-mesh, with a search for the band edges over many further k-points): 10 s on 16 vCPUs (Intel Xeon).", "Together these used 6.9 vCPU-minutes."]}}